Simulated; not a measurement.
{"formula": "YMg6Cu6", "space_group": "Immm", "property": "plasma frequency and Fermi velocity", "method": {"name": "r²SCAN", "program": "The DFT code and BoltzTraP2 26.3.1", "known_error": "In our tests on 28 metals, its plasma frequencies missed the measured ones by 13% in the median and were mostly too high, most of all in the magnets Fe and FeSn, at 1.7 and 2.6 times the measured."}, "notes": ["BoltzTraP2 interpolated the bands from 2823 irreducible k-points. The sums over the Fermi surface are at 300 K, without spin–orbit coupling. The plasma frequency is Drude's, unscreened. All electrons are taken to have one mean free path λ, which isn't calculated. Correlations that make electrons heavier are left out."], "values": {"plasma_frequency_eV": 4.54, "rms_fermi_velocity_1e5_m_per_s": 5.41, "resistivity_times_mean_free_path_1e-16_ohm_m2": 14.2, "lowest_plasma_frequency_eV": 3.99, "highest_plasma_frequency_eV": 5.04, "resistivity_times_mean_free_path_along_best_axis_1e-16_ohm_m2": 11.9, "resistivity_times_mean_free_path_along_worst_axis_1e-16_ohm_m2": 17.2}, "structure": {"cell": {"a": 5.152, "b": 9.081, "c": 9.175}, "sites": [["Y", "2a", 0, 0, 0], ["Mg", "4g", 0, 0.3385, 0], ["Mg", "4i", 0, 0, 0.3473], ["Mg", "4j", 0.5, 0, 0.1908], ["Cu", "4h", 0, 0.2729, 0.5], ["Cu", "8k", 0.25, 0.25, 0.25]], "relaxed_in": "r²SCAN", "starting_structure": "a calculated one from the Alexandria database"}, "ground_state": {"method": "r²SCAN", "program": "dft", "energy_above_hull_meV_per_atom": 53, "magnetic_order": "none"}, "notes_on_the_results": {"notes": ["The plasma frequency is 5.04 eV along a, 4.53 along c and 3.99 along b, with a root mean square of 4.54. On their own k-mesh, these sums have 0.44 states per eV and atom at the Fermi level.", "The resistivity times λ is 11.9 × 10⁻¹⁶ Ω m² along a, 14.5 along c and 17.2 along b, with a harmonic mean of 14.2."]}, "run_times": {"this_property": ["r²SCAN single point with band energies, 12 runs (13 atoms, 256 k-points): from 9 s (bands at 72 k-points) to 45 s (bands at 320 k-points) on 16 vCPUs, summing to 5.8 min.", "BoltzTraP2, band interpolation and Boltzmann transport, 5 runs (13 atoms, 8 bands): from 3 s (72 irreducible k-points) to 55 s (2,823 irreducible k-points) on 4 vCPUs (AMD EPYC), summing to 82 s.", "Together these used 98 vCPU-minutes."]}}